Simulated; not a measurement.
{"formula": "AgPu(SO4)2", "space_group": "C2/m", "property": "magnetic ground state among collinear orders", "method": {"name": "r²SCAN", "program": "dft", "known_error": "On compounds of Ce, Yb and the actinides in our tests, it told rightly whether a magnet has a net moment or is an antiferromagnet in 29 of 41, and gave moments to 30 of 43 that have no magnetic order."}, "notes": ["The moments are spins alone, and a site's is that within a sphere whose radius is about 0.4 of its atom's shortest bond.", "The values with spin–orbit coupling rest on a further run, with no atom moved and the spins started along c. All the others leave it out. A small change in an actinide's spin doesn't show that the coupling matters little.", "A partly filled 5f shell has several states in r²SCAN, and a calculation can end in one that is up to 0.1 eV per atom above the lowest, with another gap and another ranking of the magnetic orders. An order of the 5f electrons can distort a crystal far more here than it really does: in our tests it strained a cubic one by 3.5%.", "The moments on plutonium are the spins alone, without the orbital moment, which opposes the spin and is usually as large or larger. The real moments on plutonium, and their order, may be quite different, or they may vanish. With five 5f electrons plutonium's real moment is about 1 μB at most, and with six it is zero, so a larger spin here doesn't mean a larger real moment.", "r²SCAN puts the filled 5f levels of plutonium too high and the empty ones too low, so the real gap may be much wider than r²SCAN's, as it was by 1.5 to 2 eV in our tests of three dioxides.", "With spin–orbit coupling a gap in r²SCAN is usually too narrow, so it needn't be nearer the real one than the gap without."], "caution": "Some of these results are doubtful; see the notes after them.", "structure": {"cell": {"a": 7.983, "b": 5.38, "c": 8.001, "beta": 91.5}, "sites": [["Ag", "2a", 0, 0, 0], ["Pu", "2c", 0, 0, 0.5], ["S", "4i", 0.3842, 0, 0.2541], ["O", "4i", 0.2842, 0, 0.1017], ["O", "4i", 0.2843, 0, 0.4113], ["O", "8j", 0.0071, 0.2743, 0.7354]], "relaxed_in": "r²SCAN", "starting_structure": "a calculated one from the Alexandria database"}, "values": {"magnetic_order": "ferromagnetic", "kind_of_order_is_decided_in_this_method": false, "net_moment_μB_per_formula_unit": 5.0, "magnetisation_T": 0.34, "site_moments_μB": {"Pu": 4.5}, "with_spin_orbit": {"sizes_of_spin_moments_μB": {"Pu": 4.36}, "net_spin_moment_μB_per_formula_unit": 4.87}, "without_it_on_the_same_k_points": {"sizes_of_spin_moments_μB": {"Pu": 4.5}, "net_spin_moment_μB_per_formula_unit": 5.0}, "list_of_orders_from_another_structure_or_filling": [{"order": "spins opposed in none of the Pu–Pu pairs at 4.81 Å and all at 8.00 Å", "energy_meV_per_magnetic_atom": -0.1}, {"order": "spins opposed in half of the Pu–Pu pairs at 4.81 Å and none at 8.00 Å", "energy_meV_per_magnetic_atom": -0.1}, {"order": "parallel spins", "energy_meV_per_magnetic_atom": 0}, {"order": "spins opposed in all of the Pu–Pu pairs at 4.81 Å and none at 8.00 Å", "energy_meV_per_magnetic_atom": 0.2}]}, "ground_state": {"method": "r²SCAN", "program": "dft", "energy_above_hull_meV_per_atom": 13}, "notes_on_the_results": {"notes": ["By their coarse meshes of k-points, the list's energies can be several meV off.", "The runs in the list of orders had another structure, spin state or filling of the orbitals than the ground state, so their energies don't measure the coupling of its spins.", "The lowest orders that were compared lie within 1 meV per magnetic atom of each other, so in this method the crystal would order only below about 10 K, if at all, unless other pairs of spins couple more strongly.", "The crystal's relaxation moved far from the starting structure.", "The crystal's relaxation began in space group P-3m1 with 12 atoms in the primitive cell, and didn't keep that symmetry.", "The magnetic order is undecided, since the lowest states are too close to rank with confidence. One of them has opposed spins and no net moment, and the values are for another.", "This is the lowest state found from 15 collinear starts. The list's distances and energies, per Pu, are from rougher runs with fewer k-points, on one structure close to the final one. With the two compared states relaxed and with the full k-points, the best other state lies within 0.1 meV per Pu of it. In the rougher runs, an opposed order at −0.1 meV per Pu has a gap in r²SCAN that is 0.05 eV wider than parallel spins'. The list leaves out further states, from +0.2 up.", "The starting structure's symmetry leaves electrons in a partly filled degenerate level, so strains that split it were tried too, and led to this state.", "Parallel spins gain 721 meV per Pu on leaving the crystal's symmetry, under which the electrons share a degenerate level's orbitals equally. That comes from filling some of those orbitals rather than others, together with the distortion, and mostly from the filling if the atoms hardly move.", "Spin–orbit coupling, which the search of orders leaves out, splits an f shell's levels by itself, so the real crystal may gain nothing by distorting."]}}